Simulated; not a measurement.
{"film": "amorphous In–Ga–Zn oxide (In:Ga:Zn = 4:1:1)", "defect": "an oxygen vacancy", "method": "Plane-wave PAW DFT in VASP 6.6.1, with the potentials In_d, Ga_d_GW, Zn, O and H, at 450 eV, in a periodic amorphous cell of about 72 metal atoms, made self-consistent at the one k-point (¼, ¼, ¼). Each run begins with a rough one in PBEsol, which in a charged cell gives a BRMIX warning, as it starts from neutral atoms. Every run is a single point at a structure that r²SCAN relaxed in our DFT code, in a cell that a learned potential had quenched. A defect's structure is a minimum from a search about one site. It needn't be the lowest there, nor its charge the stable one. The cell has one defect for about 100 O, and a uniform background cancels any charge. Its O are matched to the perfect film's by the least movement, which also names any vacant site, and a distance from the defect is from the nearest of that site and its H. r²SCAN and LAK are meta-GGAs, and HSE06 is a screened hybrid. A shift is a core electron's binding energy, as XPS sees it, less its element's mean in the perfect cell. An initial-state shift has no hole, and is that of the depth of r²SCAN's 1s level, for the metals too. A shift with the hole comes from the cost in total energy of taking an electron from one atom's O 1s, In 3d, Ga 2p or Zn 2p shell and out of the cell, while the valence electrons relax, without spin, and the atoms and the other core electrons are held. That cost less the 1s level's depth is set against its mean over eight O, or two atoms of that metal, drawn at random from the perfect cell, and the difference is added to the initial-state shift. A defect's cell is aligned with the perfect one on the levels of the half of the atoms that lie furthest from the defect. The atoms described are any hydroxyl's O, the nearest metal to any H on metal and, where electrons are trapped, the nearby metal or pair of metals whose spheres gain most s electrons in r²SCAN. Beside an H, those must also match the metals that hold the electrons in our DFT code. If that leaves no O or no metal, the most changed one is added, which is that within 4 Å whose 1s level the defect moves most, up or down. In, Ga and Zn count as bonded to O within 2.65, 2.35 and 2.5 Å, and to H within 2.45, 2.2 and 2.25, and H to O within 1.3.", "film's_making": "The film is modelled by 7 cubic, periodic and stoichiometric cells of 174 atoms, with no surface and no hydrogen of their own. A learned potential cooled each from a melt, at 10 K/ps from 1,900 to 700 K, at no pressure. 1 more of this film's cells was dropped for beginning to crystallise. r²SCAN relaxed the cells to zero pressure, though a cube keeps a shear stress of about 1 GPa, and aged them: it put a vacancy (neutral, and +2) or a proton at each O, or a hydride beside each metal atom, relaxed, undid that and relaxed again, and kept any form that was over 0.04 eV lower with no O–O or metal–metal bond. A wider search can still find lower ones. A sputtered or ALD film isn't made so, and its structure may differ.", "known_errors": "An initial-state shift can have the wrong sign beside a defect: in our first 450 or so defects, r²SCAN's hole added 0.4 to 1.0 eV at a hydroxyl, and took 0.3 to 1.0 eV from a metal with trapped electrons, 0.2 ± 0.1 from a hydride's metal and 0.1 ± 0.2 from an O beside a vacancy. Beside a charged defect that was alone, with no free carriers, the shifts would be roughly 0.2 eV higher for each positive charge and lower for each negative one, which can be 100% of them, and that isn't added. The few drawn atoms leave the zero of the shifts with a hole unsure by about 0.04 eV, or 8% of a shift of 0.5 eV. In five defects' cells, a cutoff of 600 eV or four k-points moved r²SCAN's shifts by at most 0.01 eV, or 2% of their mean size. Between gases, such shifts were within about 5% of those of PySCF with all electrons, though each metal had only two or three gases. No larger cell was tried, and no second code has repeated a film.", "lab_check": "Against hydroxyls' measured O 1s shifts in eight crystalline hydroxides and oxyhydroxides, r²SCAN's were 14% (0.16 eV) off on average, mostly too small, which passes our bar of 25%. LAK's and HSE06's were 12% off. In amorphous InGaZnO₄, ZnGa₂O₄ and ZnAl₂O₄, seven separations of O 1s from a metal's line, less the same in that metal's own oxide, were 92% (0.23 eV) off in r²SCAN, which misses that bar, though the sources themselves scatter by 0.1 to 0.3 eV. The shifts of metal–metal bonds in GaSe and InSe had the right sign and were 33% too small, but are too few for a test. No shift at a vacancy or a hydride was checked.", "series": "XPS shifts: oxygen vacancies in amorphous In–Ga–Zn oxide (In:Ga:Zn = 4:1:1)", "cell": {"name": "cell 3, site 165", "atoms_with_no_defect": "In48 Ga12 Zn12 O102", "side_Å": 13.18, "film's_density_g/cm³": 6.37}, "charge": "+2", "metals_about_the_vacant_site_in_the_perfect_film": "In3Ga", "atoms_within_4_Å_of_the_defect_or_described_below,_by_their_numbers_in_this_cell,_xyz_in_Å": "the vacant site: 0.00 0.00 0.00; O 156: -1.45 -0.27 -1.08; O 82: 1.33 1.31 -0.90; Ga 53: -0.03 0.65 -1.97; In 38: -0.37 1.35 2.06; In 15: 1.89 -1.22 1.12; In 21: -1.80 -1.72 0.78; O 144: 0.13 -2.39 1.19; O 88: -1.97 0.02 1.81; Zn 65: -2.32 1.46 -0.71; O 137: 1.31 0.18 2.66; O 107: -1.38 2.55 0.65; O 130: 2.10 -1.98 -0.84; O 131: -0.92 2.30 -2.09; In 44: 0.29 3.28 -0.46; O 100: 0.40 -0.53 -3.27; O 140: 1.24 2.78 1.55; O 154: 3.36 0.27 0.84; In 12: 0.42 -3.37 -0.79; O 143: -1.65 -2.96 -0.98; Ga 57: 2.74 1.66 1.95; In 43: 3.41 1.06 -1.24; In 2: -2.12 -1.78 -2.68", "atoms": [{"line": "O 1s of atom 88", "is": "the most changed O within 4 Å", "neighbours_(and_how_many_O_each_metal_has)": "In at 2.03 Å (5 O), In at 2.09 Å (5 O), In at 2.19 Å (6 O)", "from_the_defect_Å": 2.68, "in_the_perfect_film": "In at 2.06 Å (6 O), In at 2.08 Å (6 O), In at 2.11 Å (6 O)", "moved_from_there_Å": 0.19, "initial-state_shift_in_r²SCAN_eV": -0.06, "of_which_the_change_from_the_perfect_film_eV": 0.63, "shift_with_the_hole_eV": {"r²SCAN": -0.13, "LAK": -0.13, "HSE06": -0.12}}, {"line": "In 3d of atom 38", "is": "the most changed metal within 4 Å", "neighbours": "O at 2.06, 2.09, 2.11, 2.13 and 2.21 Å; nearest metal Ga at 3.13 Å", "from_the_defect_Å": 2.48, "in_the_perfect_film": "O at 2.08, 2.13, 2.15, 2.18, 2.27 and 2.27 Å; nearest metal Ga at 3.13 Å", "moved_from_there_Å": 0.24, "initial-state_shift_in_r²SCAN_eV": 0.34, "of_which_the_change_from_the_perfect_film_eV": 0.56, "shift_with_the_hole_eV": {"r²SCAN": 0.27, "LAK": 0.28, "HSE06": 0.31}}], "other_atoms_within_4_Å": {"columns": "the atom (and its neighbours), its distance from the defect in Å, its initial-state shift in r²SCAN, and the change in that from the perfect film, in eV", "rows": ["O 156 (In2GaZn, was In3Zn) 1.82 0.43 0.53", "O 82 (In2Ga) 2.07 0.45 0.55", "Ga 53 (4 O) 2.07 0.23 0.24", "In 15 (5 O, was 6 O) 2.51 0.35 0.47", "In 21 (5 O, was 6 O) 2.60 0.40 0.49", "O 144 (In4) 2.67 0.43 0.60", "Zn 65 (4 O) 2.82 0.01 0.12", "O 137 (In2Ga2) 2.97 0.97 0.39", "O 107 (In2Zn2) 2.97 0.29 0.32", "O 130 (In3Zn) 3.00 0.19 0.24", "O 131 (In2GaZn) 3.24 0.32 -0.05", "In 44 (6 O) 3.32 0.35 -0.08", "O 100 (In2Ga) 3.33 0.33 0.10", "O 140 (In2Ga2) 3.42 0.56 0.21", "O 154 (In3Ga) 3.47 0.94 0.19", "In 12 (5 O) 3.48 0.04 0.27", "O 143 (In3) 3.53 0.26 0.38", "Ga 57 (5 O) 3.75 0.36 0.11", "In 43 (5 O) 3.78 0.32 0.21", "In 2 (5 O) 3.85 0.34 0.34"]}, "initial-state_shifts_in_r²SCAN_of_the_cell's_101_O": {"mean_change_from_the_perfect_film_of_the_12_within_4_Å_eV": 0.34, "greatest_eV": {"here": 0.97, "at_the_same_sites_in_the_perfect_film": 0.9}, "number_over_+0.8_eV": {"here": 4, "at_the_same_sites_in_the_perfect_film": 2}}, "rough_addition_to_the_shifts_beside_the_defect_if_it_were_alone,_with_no_background_or_free_carriers,_as_a_point_charge_in_the_film's_calculated_static_permittivity_eV": 0.36, "mean_seconds_for_one_hole_on_16_vCPUs,_with_the_last_two_starting_from_r²SCAN's_orbitals": {"the start in PBEsol": 222, "r²SCAN": 357, "LAK": 420, "HSE06": 2090}, "run_times": ["r²SCAN ground state, with core levels and field gradients, in VASP, 2 runs (173 to 174 atoms): 516 to 561 s each on 16 vCPUs (AMD EPYC).", "single points with a core hole in r²SCAN, then LAK, then HSE06, in VASP, 2 runs (173 atoms): 2,231 to 3,952 s each on 16 vCPUs (AMD EPYC).", "LAK ground state, with core levels and field gradients, in VASP (173 atoms): 1,294 s on 16 vCPUs (Intel Xeon).", "HSE06 ground state, with core levels and field gradients, in VASP (173 atoms): 3,797 s on 16 vCPUs (AMD EPYC)."]}